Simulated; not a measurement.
{"formula": "Sc2(SeO3)2(SeO4)", "space_group": "P2_1/c", "property": "point defect", "of": {"defect": "Cl on O's site", "site": ["O", "4e", 0.2294, 0.5282, 0.4784]}, "method": {"name": "HSE06 supercell at one k-point, with the atoms held where r²SCAN left them after a search in PBEsol, and corrected for its size", "program": "VASP 6.6.1, with our DFT code for the band gap and the permittivities, and pydefect 0.10.1 for the correction", "known_error": "Twenty donors' levels were 0.13 eV from measured ones on average, but the eight deeper than 0.1 eV were 0.3 off and the worst 1.2."}, "notes": ["Only the nearest neighbours are listed, so longer bonds may be left out.", "The remaining notes are on the crystal's structure and ground state.", "The gap in r²SCAN is typically 20 to 30% too narrow, by our tests."], "caution": "Some of these results are doubtful; see the notes after them.", "structure": {"cell": {"a": 6.555, "b": 10.881, "c": 12.775, "beta": 104.01}, "sites": [["Sc", "4e", 0.1991, 0.1602, 0.409], ["Sc", "4e", 0.2688, 0.7093, 0.5368], ["Se", "4e", 0.1397, 0.6478, 0.7794], ["Se", "4e", 0.2869, 0.1039, 0.0454], ["Se", "4e", 0.3207, 0.5304, 0.1491], ["O", "4e", 0.0701, 0.1954, 0.0011], ["O", "4e", 0.0808, 0.2208, 0.7714], ["O", "4e", 0.0896, 0.5089, 0.815], ["O", "4e", 0.1236, 0.6305, 0.0864], ["O", "4e", 0.2294, 0.5282, 0.4784], ["O", "4e", 0.2734, 0.725, 0.8833], ["O", "4e", 0.2901, 0.6357, 0.6934], ["O", "4e", 0.3121, 0.0743, 0.5531], ["O", "4e", 0.4124, 0.1808, 0.9611], ["O", "4e", 0.4913, 0.1319, 0.3688]], "relaxed_in": "r²SCAN", "starting_structure": "a measured one from the Crystallography Open Database"}, "values": {"host_band_gap_eV": 5.67, "stable_charges": [1, 0, -1], "transition_levels": [{"charges": "+1/0", "above_valence_band_eV": 2.67, "below_conduction_band_eV": 2.99}, {"charges": "0/-1", "above_valence_band_eV": 3.51, "below_conduction_band_eV": 2.15}]}, "ground_state": {"method": "r²SCAN", "program": "our DFT code", "energy_above_hull_meV_per_atom": 0, "magnetic_order": "none"}, "notes_on_the_results": {"notes": ["Charges from +1 to −1 were calculated, in a supercell of 120 atoms whose images lie 12.7 Å apart. There, at one mean-value k-point, away from Γ, VASP relaxed 13 defect structures with PBEsol, and then, with r²SCAN, the best at each charge that the defect held. A relaxation stops, often at its first step in the second functional, once it is predicted to gain under 4 meV more in the first or 8 meV in the second, and that gain is counted. One that runs out of steps may have up to 50 meV left. The size correction (after Kumagai and Oba) uses a static permittivity of 6.9 to 11.3 by axis. Of three sites it is on the one that is lowest at a charge of +1, by 0.68 and 0.72 eV in PBEsol. Its other charges were started only there, and on another site its levels may differ. Of the ten sites that O has, only three were calculated.", "VASP then ran HSE06 on three of the defect's structures and on the perfect cell, with the atoms held. Those are the states that were stable in r²SCAN or might become so, and the hybrid hasn't tested any other charge. The valence-band top is the perfect cell's highest level, moved by r²SCAN's step from its k-point to the true top, and the gap of 5.7 eV is HSE06's by our DFT code.", "As the Fermi level rises through the gap, the defect's charge goes from +1 to 0, then −1. (+1/0) lies 2.67 eV above the valence-band top and 2.99 eV below the conduction-band bottom. (0/−1) lies 3.51 eV above the valence-band top and 2.15 eV below the conduction-band bottom.", "Counting from the valence-band top, the study from r²SCAN's energies, in the same gap, has (+1/0) at 2.53 eV; (0/−1) at 3.42 eV.", "At a charge of +1, it has 1 Se at 2.27 Å and 1 Sc at 2.70 Å, where O had 1 Se at 1.67 Å and 1 Sc at 2.10 Å, and lies 0.8 Å off the site. At a charge of 0, with one unpaired electron and 61% of the atoms' spin on one Se, it has 1 Sc at 2.52 Å, 1 Se at 2.95 Å and 4 O at 2.99 to 3.05 Å, where O had 1 Se at 1.67 Å, 1 Sc at 2.10 Å and 4 O at 2.61 to 2.99 Å, and lies 1.1 Å off the site. At a charge of −1, it has 1 Sc at 2.50 Å and 2 O at 2.97 to 3.02 Å, where O had 1 Se at 1.67 Å, 1 Sc at 2.10 Å and 2 O at 2.83 to 2.99 Å (of which 1 Se is now 3.33 Å away), and lies 1.5 Å off the site, and one O atom has moved 0.8 Å away from the defect's site.", "HSE06 often makes so wide a gap too narrow, by a few tenths of an eV or, in the widest, by over 2 eV, so levels may lie further from one edge or both than is given, and one just inside the true gap may be missed."]}, "run_times": {"this_property": ["Our DFT code, r²SCAN single point (60 atoms, 16 k-points): 17 s on 16 vCPUs (AMD EPYC).", "Our DFT code, HSE06 single point with band energies (60 atoms, 6 k-points, bands at 4 k-points): 6.6 min on 32 vCPUs (AMD EPYC).", "Our DFT code, r²SCAN single point with band energies (60 atoms, 30 k-points, bands at 4 k-points): 25 s on 16 vCPUs (AMD EPYC).", "Our DFT code, r²SCAN DFPT Γ-point phonons, permittivity and Born charges with their ground state (60 atoms, 16 k-points, further k-points of its own for the field's response): 7.9 min on 16 vCPUs (AMD EPYC).", "pydefect, finite-size charge corrections, 14 runs: 2 to 3 s each on 4 vCPUs, summing to 36 s.", "Its runs, timed or not, include those on the perfect crystal, and the semilocal search for the defect's structures."]}}